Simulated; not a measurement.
{"formula": "Pr3Co4Sn13", "space_group": "Pm-3n", "property": "Bader charges", "method": {"name": "r²SCAN, with Bader's analysis of the density", "program": "our DFT code", "known_error": "In our tests on ten compounds of lanthanides with 4f in the core, our DFT code's charge on the lanthanide was 0.03 to 0.08 e higher than VASP's, and no other element's differed by more."}, "notes": ["Sites are numbered by element in the order of the structure's list, and are given only where an element's atoms differ by 0.05 e or more.", "A Bader charge is not an oxidation state: in a salt it's usually smaller, and in an alloy it also counts how the atoms share the space.", "Our own script averages the atoms' charges, and gives any maximum of the density on a bond between two like atoms of a non-metal or metalloid to those atoms.", "Electrons between the atoms, as in an electride, count as an atom's unless the density has a maximum there.", "The values leave out spin–orbit coupling.", "The remaining notes are on the crystal's structure and ground state.", "Pr is calculated as trivalent, with its 4f electrons held in the core, so their moment and levels are left out. Its PAW file is pslibrary's, regenerated with an added f projector that was set by agreement with VASP.", "r²SCAN puts the magnetic metals Cr, Fe and Co too low in energy beside many of their compounds, so one that has been made can seem unstable, most of all where that element is among its competing phases. r²SCAN puts grey tin, the reference for Sn, about 0.1 eV per atom too far below white tin, the metal (against the real difference in Mehl et al., arXiv:2010.07168). So a metal's formation energy can be about 0.1 eV too high for each Sn atom, as our fit to measured intermetallics also finds, with a wide scatter. That changes its energy above the hull only where elemental Sn is a competing phase.", "The ground state's values with spin–orbit coupling are our DFT code's without it, plus the changes that VASP finds in r²SCAN, since our DFT code can't add it with our PAW files that hold 4f electrons in the core."], "values": {"mean_charges_e": {"Pr": 1.44, "Co": -0.54, "Sn": -0.16}, "charges_of_unlike_sites_e": {"Sn1": -0.24, "Sn2": -0.16}, "mean_basin_volumes_Å3": {"Pr": 21.1, "Co": 15.3, "Sn": 24.5}}, "structure": {"cell": {"a": 9.602}, "sites": [["Pr", "6c", 0.25, 0, 0.5], ["Co", "8e", 0.25, 0.25, 0.25], ["Sn", "2a", 0, 0, 0], ["Sn", "24k", 0, 0.1579, 0.3015]], "relaxed_in": "r²SCAN", "starting_structure": "a calculated one from the Materials Project"}, "ground_state": {"method": "r²SCAN", "program": "our DFT code", "energy_above_hull_meV_per_atom": 35, "magnetic_order_without_4f_moments": "none"}, "run_times": {"this_property": ["Our DFT code, r²SCAN single point with Bader charges (40 atoms, 5×5×5 k-mesh): 76 s on 16 vCPUs (Intel Xeon)."]}}